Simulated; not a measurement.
{"formula": "C11H7Co2N3O7", "space_group": "P-1", "property": "electric field gradients and quadrupole couplings", "method": {"name": "r²SCAN+rVV10", "program": "dft", "known_error": "In our tests on 74 crystals, none a known magnet or with a U, 83 quadrupole couplings lay typically 10% from the measured ones, but small ones can be far off, and in four salts with nearly degenerate d orbitals Fe's Mössbauer splittings were mostly 1.6 to 3 times too large."}, "notes": ["The gradients are for atoms at rest. Vzz is the tensor's principal value of largest size. A coupling is the size of eQVzz/h, for the isotope's tabulated quadrupole moment Q (Stone, IAEA, INDC(NDS)-0833, 2021). A site's number counts its element's sites in the structure's order.", "The gradients are those of the magnetic state, whose order, uneven filling of the orbitals or slight distortion can give a site a gradient or an asymmetry that the structure's symmetry forbids. Where it makes a site's atoms differ, the largest is given. An NQR line leaves out the hyperfine field of that order, which would split it.", "Our tests had no ²H, and no ¹⁴N in a molecule. Where water or a CH₃, NH₃ or NH₄ group turns, a measured coupling is an average, and can be far smaller.", "The remaining notes are on the crystal's structure and ground state.", "Without a U, the gap in r²SCAN+rVV10 of a compound with moments on an open d shell can be several times too narrow.", "r²SCAN+rVV10 can choose the wrong magnetic order, or give one to a crystal that really has none."], "caution": "Some of these results are doubtful; see the notes after them.", "values": {"sites": {"Co1": {"Vzz_1e21_V_per_m2": -12.1, "asymmetry": 0.64, "Vzz_axis": "at 26° to its shortest bond (to N)", "isotope": "59Co", "quadrupole_coupling_size_MHz": 123, "highest_NQR_line_MHz": 25.1}, "Co2": {"Vzz_1e21_V_per_m2": 12.6, "asymmetry": 0.51, "Vzz_axis": "at 72° to its shortest bond (to N)", "isotope": "59Co", "quadrupole_coupling_size_MHz": 128, "highest_NQR_line_MHz": 26.8}, "Co3": {"Vzz_1e21_V_per_m2": -9.9, "asymmetry": 0.31, "Vzz_axis": "at 26° to its shortest bond (to O)", "isotope": "59Co", "quadrupole_coupling_size_MHz": 101, "highest_NQR_line_MHz": 21.3}, "C1": {"Vzz_1e21_V_per_m2": 3.7, "asymmetry": 0.42}, "C2": {"Vzz_1e21_V_per_m2": 3.61, "asymmetry": 0.1}, "C3": {"Vzz_1e21_V_per_m2": 2.32, "asymmetry": 0.45}, "C4": {"Vzz_1e21_V_per_m2": 3.59, "asymmetry": 0.48}, "C5": {"Vzz_1e21_V_per_m2": 2.14, "asymmetry": 0.6}, "C6": {"Vzz_1e21_V_per_m2": -1.84, "asymmetry": 0.59}, "C7": {"Vzz_1e21_V_per_m2": 3.59, "asymmetry": 0.07}, "C8": {"Vzz_1e21_V_per_m2": 3.49, "asymmetry": 0.04}, "C9": {"Vzz_1e21_V_per_m2": 2.39, "asymmetry": 0.41}, "C10": {"Vzz_1e21_V_per_m2": 3.4, "asymmetry": 0.47}, "C11": {"Vzz_1e21_V_per_m2": -1.9, "asymmetry": 0.5}, "O1": {"Vzz_1e21_V_per_m2": -14.1, "asymmetry": 0.63, "isotope": "17O", "quadrupole_coupling_size_MHz": 8.72, "highest_NQR_line_MHz": 2.45}, "O2": {"Vzz_1e21_V_per_m2": -14.4, "asymmetry": 0.5, "isotope": "17O", "quadrupole_coupling_size_MHz": 8.93, "highest_NQR_line_MHz": 2.56}, "O3": {"Vzz_1e21_V_per_m2": -11.3, "asymmetry": 0.68, "isotope": "17O", "quadrupole_coupling_size_MHz": 6.98, "highest_NQR_line_MHz": 1.95}, "O4": {"Vzz_1e21_V_per_m2": 9.86, "asymmetry": 0.97, "isotope": "17O", "quadrupole_coupling_size_MHz": 6.1, "highest_NQR_line_MHz": 1.62}, "O5": {"Vzz_1e21_V_per_m2": -11.6, "asymmetry": 0.82, "isotope": "17O", "quadrupole_coupling_size_MHz": 7.21, "highest_NQR_line_MHz": 1.97}, "O6": {"Vzz_1e21_V_per_m2": 10.5, "asymmetry": 0.91, "isotope": "17O", "quadrupole_coupling_size_MHz": 6.52, "highest_NQR_line_MHz": 1.75}, "O7": {"Vzz_1e21_V_per_m2": -12.9, "asymmetry": 0.62, "isotope": "17O", "quadrupole_coupling_size_MHz": 7.99, "highest_NQR_line_MHz": 2.25}, "N1": {"Vzz_1e21_V_per_m2": -4.95, "asymmetry": 0.51, "isotope": "14N", "quadrupole_coupling_size_MHz": 2.44, "highest_NQR_line_MHz": 2.14}, "N2": {"Vzz_1e21_V_per_m2": 6.51, "asymmetry": 0.88, "isotope": "14N", "quadrupole_coupling_size_MHz": 3.22, "highest_NQR_line_MHz": 3.12}, "N3": {"Vzz_1e21_V_per_m2": 6.41, "asymmetry": 0.97, "isotope": "14N", "quadrupole_coupling_size_MHz": 3.17, "highest_NQR_line_MHz": 3.15}, "H1": {"Vzz_1e21_V_per_m2": 3.69, "asymmetry": 0.12, "isotope": "2H", "quadrupole_coupling_size_MHz": 0.255, "highest_NQR_line_MHz": 0.199}, "H2": {"Vzz_1e21_V_per_m2": 3.36, "asymmetry": 0.16, "isotope": "2H", "quadrupole_coupling_size_MHz": 0.232, "highest_NQR_line_MHz": 0.183}, "H3": {"Vzz_1e21_V_per_m2": 2.9, "asymmetry": 0.05, "isotope": "2H", "quadrupole_coupling_size_MHz": 0.2, "highest_NQR_line_MHz": 0.152}, "H4": {"Vzz_1e21_V_per_m2": 2.9, "asymmetry": 0.07, "isotope": "2H", "quadrupole_coupling_size_MHz": 0.201, "highest_NQR_line_MHz": 0.154}, "H5": {"Vzz_1e21_V_per_m2": 2.86, "asymmetry": 0.04, "isotope": "2H", "quadrupole_coupling_size_MHz": 0.197, "highest_NQR_line_MHz": 0.15}, "H6": {"Vzz_1e21_V_per_m2": 2.97, "asymmetry": 0.03, "isotope": "2H", "quadrupole_coupling_size_MHz": 0.205, "highest_NQR_line_MHz": 0.155}, "H7": {"Vzz_1e21_V_per_m2": 2.98, "asymmetry": 0.09, "isotope": "2H", "quadrupole_coupling_size_MHz": 0.206, "highest_NQR_line_MHz": 0.159}}}, "structure": {"cell": {"a": 7.652, "b": 9.275, "c": 9.639, "alpha": 64.76, "beta": 88.07, "gamma": 73.77}, "sites": [["Co", "1a", 0, 0, 0], ["Co", "1f", 0.5, 0, 0.5], ["Co", "2i", 0.223, 0.2815, 0.1583], ["C", "2i", 0.1593, 0.537, 0.8292], ["C", "2i", 0.1789, 0.7512, 0.5665], ["C", "2i", 0.1971, 0.5845, 0.6647], ["C", "2i", 0.2126, 0.969, 0.3067], ["C", "2i", 0.218, 0.7961, 0.4141], ["C", "2i", 0.2365, 0.0024, 0.7444], ["C", "2i", 0.2504, 0.4639, 0.6088], ["C", "2i", 0.264, 0.676, 0.3587], ["C", "2i", 0.2763, 0.5109, 0.4536], ["C", "2i", 0.3125, 0.3864, 0.3884], ["C", "2i", 0.3911, 0.8131, 0.9499], ["O", "2i", -0.0066, 0.7579, 0.1322], ["O", "2i", 0.0538, 0.644, 0.8649], ["O", "2i", 0.1796, 0.0223, 0.1636], ["O", "2i", 0.2457, 0.0633, 0.3619], ["O", "2i", 0.2393, 0.388, 0.9255], ["O", "2i", 0.2457, 0.4399, 0.2496], ["O", "2i", 0.4004, 0.24, 0.475], ["N", "2i", 0.2274, 0.9301, 0.8974], ["N", "2i", 0.3939, 0.9344, 0.7046], ["N", "2i", 0.4947, 0.8128, 0.8372], ["H", "2i", 0.1118, 0.2617, 0.903], ["H", "2i", 0.0923, 0.6542, 0.1574], ["H", "2i", 0.1369, 0.8439, 0.6103], ["H", "2i", 0.13, 0.1052, 0.6625], ["H", "2i", 0.2665, 0.3339, 0.6845], ["H", "2i", 0.2931, 0.7131, 0.2403], ["H", "2i", 0.438, 0.7291, 0.0686]], "relaxed_in": "r²SCAN+rVV10", "starting_structure": "a measured one from the Crystallography Open Database"}, "ground_state": {"method": "r²SCAN+rVV10", "program": "dft", "energy_above_hull_meV_per_atom": 179, "magnetic_order": "ferrimagnetic", "kind_of_order_is_decided_in_this_method": false}, "notes_on_the_results": {"notes": ["By Löwdin's projections, Co1's d orbitals hold 7.24 electrons, and dxy + dx²−y² − (dxz + dyz)/2 − dz² is −0.29, with z along the axis of Vzz; Co2's d orbitals hold 7.24 electrons, and dxy + dx²−y² − (dxz + dyz)/2 − dz² is +0.34, with z along the axis of Vzz; Co3's d orbitals hold 7.25 electrons, and dxy + dx²−y² − (dxz + dyz)/2 − dz² is −0.31, with z along the axis of Vzz. These counts move charge from anions to cations, so they compare only between sites with like neighbours, and to about 0.03 electron. A positive imbalance makes Vzz more positive, but uneven p orbitals, which aren't counted, often outweigh it.", "Where the asymmetry is near 1, Vzz's sign and axis say little.", "The remaining notes are on the crystal's structure and ground state.", "The crystal's relaxation moved far from the starting structure.", "The magnetic order is undecided, since the lowest states are too close to rank with confidence."]}, "run_times": {"this_property": ["r²SCAN+rVV10 single point with electric field gradients (60 atoms, 72 k-points, spin-polarised): 4.1 min on 16 vCPUs (AMD EPYC).", "r²SCAN+rVV10 single point (60 atoms, 72 k-points, spin-polarised): 3.7 min on 16 vCPUs (AMD EPYC).", "Together these used 2.1 vCPU-hours."]}}